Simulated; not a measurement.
{"material": "amorphous Si₃₉Al₂₈Y₂₅B₈ oxynitride with 49% N", "family": "silicate glasses and oxynitrides", "design": {"base": "Si", "second": "Al", "second_percent": 28, "third": "B", "third_percent": 8, "fourth": "Y", "fourth_percent": 25, "nitrogen": 49}, "nominal_atomic_percent": {"Al": 11.86, "B": 3.39, "N": 28.25, "O": 29.4, "Si": 16.52, "Y": 10.59}, "method": "One cell of this glass, which learned potentials quenched from the melt and DFT then relaxed. One cell's values scatter about the glass's. Springs kept the hot anions from pairing. So fast a quench leaves more disorder than a real glass has, and the composition may really crystallise or unmix. VASP then calculated the cells in r²SCAN+rVV10 at one k-point, without spin. A cell counts as relaxed if no force is over 0.15 eV/Å. A learned potential proposes how the ions follow a strain or a field, and directions in which it slides are pinned. That can leave one cell's modulus a fifth too high. The moduli are Voigt's averages, an upper bound. Neighbours are counted within 1.32 times the cation's usual distance to its three nearest anions, and their means are over the cations. The mean bond length averages each kind of bond's median. The formation energy is from the elements' crystals and molecules, whose runs had their own cutoff and k-meshes, with no correction. The electrons' responses are plain r²SCAN's. The spectrum is of independent electrons on a finer mesh, with the empty bands raised by HSE06's shift. Tauc's line is fitted where α is 30,000 to 200,000 per cm, and no gap is given where it ends well below the cells' lowest transitions. The index is at 633 nm, from ε∞ in a finite field, with that spectrum's dispersion.", "check_against_measurements": {"summary": "Against measurements on dense films and bulk glasses of oxides and oxynitrides, this method's mean error, and its root-mean-square error in a change, were: density 1% low and 5% (45 cases); Young's modulus 18% low and 21% (29 cases); index 1% high and 3% (34 cases); dielectric constant κ 3% low and 37% (76 cases); Tauc gap 13% low and 23% (31 cases, and 1 with no value). Over amorphous materials of all sorts, they were 1% high and 2% for 50 bond lengths, and 1% high and 13% for 53 coordination numbers. No formation energy or thermal conductivity was compared.", "properties": {"density": {"bar": "met", "least_change_taken_as_resolved": "12%"}, "Young's modulus": {"bar": "missed, with an error in a change of 21% (23% among films), against a bar of 11% and 64% for predicting no change", "least_change_taken_as_resolved": "26%"}, "refractive index": {"bar": "missed, with an error in a change of 4.1% among films, against a bar of 3.5% and 19% for predicting no change", "least_change_taken_as_resolved": "7%"}, "dielectric constant κ": {"bar": "missed, with an error in a change of 37% (45% among films), against a bar of 15% and 90% for predicting no change", "least_change_taken_as_resolved": "45%"}, "Tauc gap": {"bar": "missed, with an error in a change of 23%, against a bar of 9% and 39% for predicting no change", "least_change_taken_as_resolved": "26%"}, "mean bond length": {"bar": "missed, with an error in a change of 2.7% among films, against a bar of 2% and 22% for predicting no change", "least_change_taken_as_resolved": "4%"}, "mean coordination number": {"bar": "missed, with an error in a change of 13% (15% among films), against a bar of 10% and 69% for predicting no change", "least_change_taken_as_resolved": "17%"}}}, "caution": "Some of these results are doubtful; see the notes after them.", "atoms_in_the_cell": {"Al": 12, "B": 4, "N": 28, "O": 29, "Si": 16, "Y": 10}, "density_g_per_cm3": 3.565, "youngs_modulus_gpa": 146.007, "mean_coordination": 4.571, "mean_bond_length_angstrom": 1.972, "formation_energy_ev_per_atom": -2.234, "static_dielectric_constant": 11.909, "refractive_index": 1.934, "tauc_gap_ev": 4.735, "bulk_modulus_gpa": 98.985, "shear_modulus_gpa": 58.209, "electronic_dielectric_constant": 3.633, "hse06_gap_between_levels_at_gamma_ev": 4.021, "failures": [], "structure_from_the_learned_potential": {"cubic_cell_side_angstrom": 10.645, "positions_angstrom": {"Al": [[9.755, 1.756, 6.124], [1.64, 0.433, 2.468], [8.97, 5.378, 9.1], [2.471, 9.215, 5.236], [4.622, 0.502, 3.022], [0.325, 7.247, 10.276], [9.808, 10.573, 4.075], [8.454, 10.001, 9.706], [9.404, 9.182, 1.47], [5.245, 7.778, 4.744], [10.02, 1.502, 1.073], [3.385, 0.326, 0.703]], "B": [[5.456, 0.076, 9.448], [6.212, 6.743, 2.677], [1.017, 9.281, 0.298], [3.207, 8.972, 3.161]], "N": [[4.842, 3.653, 4.279], [4.144, 9.48, 2.05], [1.653, 10.466, 0.67], [9.215, 9.039, 3.316], [0.538, 5.75, 5.327], [4.776, 0.433, 4.789], [10.172, 3.227, 4.742], [4.732, 0.985, 10.291], [5.3, 1.529, 7.298], [6.913, 0.264, 9.241], [5.118, 6.678, 1.711], [1.822, 6.32, 9.592], [8.911, 0.136, 0.615], [6.741, 5.331, 2.656], [8.888, 2.877, 1.875], [8.203, 7.803, 5.837], [7.57, 4.948, 7.696], [10.251, 5.48, 10.562], [3.559, 8.04, 4.198], [10.444, 0.129, 5.7], [7.997, 2.0, 7.034], [0.007, 1.133, 2.796], [1.929, 9.611, 3.508], [0.369, 8.265, 1.204], [3.129, 10.154, 6.764], [3.21, 1.424, 2.22], [6.607, 7.87, 3.453], [7.306, 5.925, 10.619]], "O": [[1.249, 8.294, 6.133], [0.106, 1.746, 7.696], [0.767, 8.892, 9.579], [5.266, 3.896, 0.775], [4.847, 9.657, 8.79], [2.276, 4.105, 0.489], [6.131, 1.287, 2.576], [5.202, 8.219, 6.485], [0.252, 2.121, 10.374], [5.711, 6.049, 5.138], [6.133, 8.542, 0.221], [7.084, 10.096, 6.701], [9.981, 6.273, 7.936], [6.69, 2.994, 9.323], [2.301, 3.929, 4.31], [8.604, 8.323, 10.539], [1.143, 3.936, 8.772], [7.126, 7.782, 8.449], [9.031, 6.525, 3.7], [3.635, 4.818, 6.634], [3.613, 7.962, 10.612], [0.522, 5.049, 2.804], [7.42, 4.037, 4.89], [3.4, 7.634, 8.034], [8.543, 1.29, 4.21], [9.112, 9.435, 8.13], [4.518, 5.66, 9.3], [3.111, 2.268, 6.108], [9.207, 3.496, 8.943]], "Si": [[8.201, 7.917, 4.119], [0.053, 2.735, 8.941], [6.837, 0.819, 7.59], [4.085, 0.92, 6.216], [6.022, 5.32, 1.016], [7.729, 3.328, 8.096], [7.209, 7.553, 10.127], [1.218, 4.854, 10.188], [3.542, 3.71, 5.428], [6.145, 4.746, 4.218], [7.927, 8.76, 7.174], [9.54, 2.352, 3.382], [0.702, 4.44, 4.332], [3.394, 6.82, 9.506], [4.765, 8.221, 1.078], [4.171, 9.014, 7.496]], "Y": [[3.403, 3.582, 2.259], [6.978, 1.689, 0.691], [9.11, 5.113, 1.877], [0.586, 7.455, 3.654], [0.648, 10.052, 7.499], [4.555, 3.021, 9.204], [5.623, 6.078, 7.362], [1.447, 6.345, 7.162], [8.973, 5.569, 5.89], [6.513, 1.889, 4.788]]}}, "structure_relaxed_by_dft": {"cubic_cell_side_angstrom": 10.606, "positions_angstrom": {"Al": [[9.701, 1.754, 6.085], [1.626, 0.423, 2.404], [8.875, 5.354, 9.25], [2.408, 9.205, 5.192], [4.603, 0.474, 2.945], [0.19, 7.161, 10.11], [9.849, 10.543, 4.061], [8.394, 10.015, 9.66], [9.367, 9.17, 1.432], [5.189, 7.722, 4.717], [9.951, 1.539, 1.076], [3.339, 0.358, 0.629]], "B": [[5.391, 0.11, 9.363], [6.191, 6.727, 2.664], [1.035, 9.185, 0.24], [3.168, 8.922, 3.125]], "N": [[4.848, 3.548, 4.228], [4.118, 9.438, 2.03], [1.64, 10.391, 0.623], [9.192, 9.035, 3.298], [0.482, 5.717, 5.493], [4.745, 0.315, 4.703], [10.158, 3.257, 4.742], [4.658, 1.025, 10.176], [5.276, 1.475, 7.159], [6.859, 0.307, 9.178], [5.105, 6.658, 1.686], [1.823, 6.248, 9.589], [8.869, 0.181, 0.598], [6.731, 5.313, 2.637], [8.843, 2.891, 1.911], [8.219, 7.744, 5.832], [7.704, 4.988, 7.656], [10.274, 5.3, 0.031], [3.484, 7.967, 4.16], [10.507, 0.18, 5.67], [7.958, 2.026, 6.984], [0.023, 1.159, 2.778], [1.883, 9.564, 3.455], [0.327, 8.185, 1.124], [3.105, 10.07, 6.723], [3.184, 1.431, 2.182], [6.577, 7.838, 3.464], [7.316, 5.911, 10.548]], "O": [[1.144, 8.343, 6.069], [0.026, 1.752, 7.708], [0.848, 8.796, 9.467], [5.279, 3.864, 0.786], [4.825, 9.601, 8.737], [2.449, 3.971, 0.3], [6.127, 1.236, 2.513], [5.185, 8.151, 6.452], [0.296, 2.156, 10.38], [5.665, 5.974, 5.105], [6.094, 8.52, 0.199], [7.098, 10.07, 6.626], [9.886, 6.645, 8.491], [6.523, 3.094, 9.162], [2.384, 4.031, 4.479], [8.546, 8.344, 10.506], [1.054, 3.947, 8.678], [7.095, 7.796, 8.402], [9.021, 6.526, 3.672], [4.036, 4.397, 6.854], [3.579, 7.952, 10.551], [0.664, 5.052, 2.906], [7.398, 3.962, 4.821], [3.347, 7.568, 7.973], [8.575, 1.296, 4.267], [9.082, 9.471, 8.099], [4.568, 5.697, 9.313], [3.047, 2.118, 5.982], [9.074, 3.43, 9.041]], "Si": [[8.178, 7.921, 4.116], [10.595, 2.745, 8.95], [6.806, 0.827, 7.523], [4.07, 0.82, 6.134], [6.018, 5.301, 0.997], [7.684, 3.35, 8.041], [7.183, 7.555, 10.069], [1.248, 4.771, 10.155], [3.647, 3.563, 5.481], [6.112, 4.68, 4.163], [7.929, 8.737, 7.143], [9.527, 2.363, 3.39], [0.773, 4.452, 4.457], [3.368, 6.791, 9.468], [4.73, 8.198, 1.052], [4.144, 8.942, 7.455]], "Y": [[3.349, 3.585, 2.269], [6.874, 1.784, 0.621], [9.148, 5.091, 1.927], [0.617, 7.439, 3.628], [0.671, 10.125, 7.52], [4.378, 3.147, 9.096], [5.68, 6.024, 7.348], [1.173, 6.602, 7.311], [8.86, 5.436, 5.718], [6.49, 1.782, 4.734]]}}, "notes_on_the_results": {"known_limit": "Over the 6 cells of amorphous Si₃₉Al₂₈Y₂₅B₈ oxynitride with 49% N, 5 of the 20 B atoms have only two neighbours. The learned potential's fast quench often leaves such atoms, so boron's coordination here, and the properties that depend on it, needn't be a real glass's."}, "run_times": ["melt and quench on the learned potential PET-MAD-S 1.6 (with VASP's single points, to correct its pressure), 6 runs (97 to 102 atoms): 6,426 to 9,744 s each on 4 vCPUs (AMD EPYC).", "r²SCAN+rVV10 relaxation in VASP, 6 runs (97 to 102 atoms): 287 to 695 s each on 16 vCPUs (AMD EPYC, Intel Xeon).", "r²SCAN response to a field in VASP, 4 runs (99 to 102 atoms): 773 to 1,303 s each on 16 vCPUs (AMD EPYC, Intel Xeon).", "r²SCAN+rVV10 force constants in VASP, 4 runs (99 to 102 atoms): 456 to 829 s each on 16 vCPUs (AMD EPYC).", "r²SCAN+rVV10 elastic constants in VASP, 6 runs (97 to 102 atoms): 536 to 1,116 s each on 16 vCPUs (AMD EPYC, Intel Xeon).", "HSE06 levels in VASP, 4 runs (99 to 102 atoms): 121 to 705 s each on 16 vCPUs (AMD EPYC, Intel Xeon).", "r²SCAN optical spectrum in VASP, 4 runs (99 to 102 atoms): 423 to 1,318 s each on 16 vCPUs (AMD EPYC, Intel Xeon)."]}